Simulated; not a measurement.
{"formula": "BaCuO2", "space_group": "Cmcm", "property": "effective masses", "method": {"name": "r²SCAN without spin–orbit coupling or phonons, as the bare bands' conductivity masses, averaged over each edge's carriers at 300 K", "program": "The DFT code and BoltzTraP2 26.3.1", "known_error": "We have no test on magnets, whose masses depend strongly on the functional."}, "notes": ["A carrier's mass is the harmonic mean over directions.", "The distance to the next band is the least at one k-point, among the states within 0.1 eV of the edge.", "The moments are held in their order, which a real crystal may have lost at 300 K. Another order, even of nearly the same energy, can halve or double a heavy mass.", "Values are capped at 50 mₑ. A heavier mass is only rough, and the interpolation's noise can make it far too light.", "The remaining notes are on the crystal's structure and ground state.", "r²SCAN can choose the wrong magnetic order, or give one to a crystal that really has none."], "caution": "Some of these results are doubtful; see the notes after them.", "values": {"electron_mass_mₑ": 2.9, "electron_masses_by_direction_mₑ": {"along c": 0.99, "along b": "over 50", "along a": "over 50"}, "electron_density_of_states_mass_mₑ": 12, "effective_density_of_conduction_states_at_300_K_per_cm3": 1e+21, "distance_to_the_next_conduction_band_of_its_spin_eV": 0.13, "hole_mass_mₑ": 1.1, "hole_masses_by_direction_mₑ": {"along c": 0.37, "along a": 16, "along b": 40}, "hole_density_of_states_mass_mₑ": 4.8, "effective_density_of_valence_states_at_300_K_per_cm3": 2.6e+20, "distance_to_the_next_valence_band_of_its_spin_eV": 0.21}, "structure": {"cell": {"a": 3.963, "b": 16.542, "c": 4.019}, "sites": [["Ba", "4c", 0, 0.1643, 0.25], ["Cu", "4c", 0, 0.4391, 0.25], ["O", "4c", 0, 0.3249, 0.25], ["O", "4c", 0, 0.5524, 0.25]], "relaxed_in": "r²SCAN", "starting_structure": "a calculated one from the Materials Project"}, "ground_state": {"method": "r²SCAN", "program": "dft", "energy_above_hull_meV_per_atom": 0, "magnetic_order": "antiferromagnetic"}, "notes_on_the_results": {"notes": ["Electrons: 0.99 mₑ along c, 63 along b and 650 along a, with a harmonic mean of 2.93. Their density-of-states mass, with all bands and valleys, is 11.8 mₑ. At the edge's own wavevector, the next band of its spin lies 0.17 eV higher. Among the states within 0.1 eV of the edge, that vertical distance falls to about 0.13 eV.", "The gap of these bands, 0.99 eV, is well under HSE06's, 3.05, but HSE06 can overstate the gaps of such compounds, so either may be the nearer.", "The magnetic cell is twice as large as the crystal's primitive cell. That folds the bands, so the next band can be the same one, brought from another wavevector.", "The remaining notes are on the crystal's structure and ground state.", "Without a U, the gap in r²SCAN of a compound with moments on an open d shell can be several times too narrow."]}, "run_times": {"this_property": ["r²SCAN single point with band energies, 6 runs (16 atoms, 192 k-points, spin-polarised): from 33 s (bands at 266 k-points) to 97 s (bands at 320 k-points) on 16 vCPUs, summing to 5.9 min.", "BoltzTraP2, band interpolation and Boltzmann transport (16 atoms, 8 bands, 556 irreducible k-points): 11 s on 4 vCPUs (AMD EPYC).", "Together these used 95 vCPU-minutes."]}}